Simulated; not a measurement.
{"series": "Ions by the loss of OH from SeOₙ(OH), in the gas", "what_changes": "the number of O ligands, n", "about": "These values are gathered from the members' own records, and the series may have further members that aren't given here. A pair of members is compared in the methods that have both. The methods disagree on it if two put it in opposite orders, each by more than any stated margin, and it's otherwise too close to tell if one is within that margin. Signs are counted likewise. A percentage is null where the mean size is within the margin. Agreement between methods doesn't show that they're right.", "quantities": [{"quantity": "the threshold at 0 K of dissociative attachment, with the electron on what is lost, in eV", "methods_and_checks": ["A threshold is the least energy that an electron has to bring for the parts at rest, with no barrier or resonance calculated, and a negative one means that the step gives out energy. Single points in PySCF, in a triple-zeta basis with diffuse functions (quadruple zeta for CCSD(T)), on ωB97X-D3(BJ) structures, with a shared spin–orbit shift and, unless the value is vertical, zero-point energy. A member may never have been made. Each ion has the lowest form that any start reached. Other isomers weren't searched for, and may lie lower. Thresholds of attachment aren't checked against measurements."], "members": [{"member": "e⁻ + Se(OH) → Se + OH⁻", "ωB97M-V": 1.11, "PBE0-D3(BJ)": 1.25, "r²SCAN-D4": 1.24, "B2GP-PLYP-D3(BJ)": 1.02, "CCSD(T)": 0.99}, {"member": "e⁻ + SeO(OH) → SeO + OH⁻", "ωB97M-V": 0.87, "PBE0-D3(BJ)": 0.97, "r²SCAN-D4": 0.92, "B2GP-PLYP-D3(BJ)": 0.75, "CCSD(T)": 0.81}, {"member": "e⁻ + SeO2(OH) → SeO2 + OH⁻", "ωB97M-V": -0.66, "PBE0-D3(BJ)": -0.4, "r²SCAN-D4": -0.4, "B2GP-PLYP-D3(BJ)": -0.9, "CCSD(T)": -0.85}], "agreement": {"margin": 0.05, "all methods": {"on_each_member's_sign": {"agree": 3, "disagree": 0}, "on_each_pair's_order": {"agree": 3, "disagree": 0}}, "PBE0-D3(BJ) against ωB97M-V": {"on_each_member's_sign": {"agree": 3, "disagree": 0}, "on_each_pair's_order": {"agree": 3, "disagree": 0}, "mean_difference": 0.167, "mean_absolute_difference_as_percent_of_the_mean_size": 18.9, "mean_absolute_difference_in_changes_between_members_as_percent_of_their_mean_size": 9.0}, "r²SCAN-D4 against ωB97M-V": {"on_each_member's_sign": {"agree": 3, "disagree": 0}, "on_each_pair's_order": {"agree": 3, "disagree": 0}, "mean_difference": 0.147, "mean_absolute_difference_as_percent_of_the_mean_size": 16.7, "mean_absolute_difference_in_changes_between_members_as_percent_of_their_mean_size": 11.9}, "B2GP-PLYP-D3(BJ) against ωB97M-V": {"on_each_member's_sign": {"agree": 3, "disagree": 0}, "on_each_pair's_order": {"agree": 3, "disagree": 0}, "mean_difference": -0.15, "mean_absolute_difference_as_percent_of_the_mean_size": 17.0, "mean_absolute_difference_in_changes_between_members_as_percent_of_their_mean_size": 8.5}, "CCSD(T) against ωB97M-V": {"on_each_member's_sign": {"agree": 3, "disagree": 0}, "on_each_pair's_order": {"agree": 3, "disagree": 0}, "mean_difference": -0.123, "mean_absolute_difference_as_percent_of_the_mean_size": 14.0, "mean_absolute_difference_in_changes_between_members_as_percent_of_their_mean_size": 7.3}}}, {"quantity": "the threshold at 0 K of dissociative ionisation, in eV", "methods_and_checks": ["A threshold is the least energy that an electron has to bring for the parts at rest, with no barrier or resonance calculated, and a negative one means that the step gives out energy. Single points in PySCF, in a triple-zeta basis with diffuse functions (quadruple zeta for CCSD(T)), on ωB97X-D3(BJ) structures, with a shared spin–orbit shift and, unless the value is vertical, zero-point energy. A member may never have been made. Each ion has the lowest form that any start reached. Other isomers weren't searched for, and may lie lower. The check that follows covers only the members that are marked as within it. On 16 measured thresholds of dissociative ionisation (of halomethanes, three hydrides and three carbonyls), ωB97M-V is off by a mean of 0.25 eV (2.1%), which passes the limit of 3% that was set beforehand, as do its trends."], "members": [{"member": "e⁻ + Se(OH) → Se⁺ + OH + 2 e⁻", "ωB97M-V": 12.53, "PBE0-D3(BJ)": 12.55, "r²SCAN-D4": 12.63, "B2GP-PLYP-D3(BJ)": 12.39, "CCSD(T)": 12.36}, {"member": "e⁻ + SeO(OH) → SeO⁺ + OH + 2 e⁻", "ωB97M-V": 12.57, "PBE0-D3(BJ)": 12.69, "r²SCAN-D4": 12.71, "B2GP-PLYP-D3(BJ)": 12.37, "CCSD(T)": 12.45}, {"member": "e⁻ + SeO2(OH) → SeO2⁺ + OH + 2 e⁻", "ωB97M-V": 12.61, "PBE0-D3(BJ)": 12.7, "r²SCAN-D4": 12.69, "B2GP-PLYP-D3(BJ)": 12.66, "CCSD(T)": 12.67}], "agreement": {"margin": 0.05, "all methods": {"on_each_member's_sign": {"agree": 3, "disagree": 0}, "on_each_pair's_order": {"agree": 1, "disagree": 0, "too_close_to_tell": 2}}, "PBE0-D3(BJ) against ωB97M-V": {"on_each_member's_sign": {"agree": 3, "disagree": 0}, "on_each_pair's_order": {"agree": 1, "disagree": 0, "too_close_to_tell": 2}, "mean_difference": 0.0767, "mean_absolute_difference_as_percent_of_the_mean_size": 0.6, "mean_absolute_difference_in_changes_between_members_as_percent_of_their_mean_size": 125.0}, "r²SCAN-D4 against ωB97M-V": {"on_each_member's_sign": {"agree": 3, "disagree": 0}, "on_each_pair's_order": {"agree": 1, "disagree": 0, "too_close_to_tell": 2}, "mean_difference": 0.107, "mean_absolute_difference_as_percent_of_the_mean_size": 0.8, "mean_absolute_difference_in_changes_between_members_as_percent_of_their_mean_size": 75.0}, "B2GP-PLYP-D3(BJ) against ωB97M-V": {"on_each_member's_sign": {"agree": 3, "disagree": 0}, "on_each_pair's_order": {"agree": 1, "disagree": 0, "too_close_to_tell": 2}, "mean_difference": -0.0967, "mean_absolute_difference_as_percent_of_the_mean_size": 1.0, "mean_absolute_difference_in_changes_between_members_as_percent_of_their_mean_size": 312.5}, "CCSD(T) against ωB97M-V": {"on_each_member's_sign": {"agree": 3, "disagree": 0}, "on_each_pair's_order": {"agree": 1, "disagree": 0, "too_close_to_tell": 2}, "mean_difference": -0.0767, "mean_absolute_difference_as_percent_of_the_mean_size": 0.9, "mean_absolute_difference_in_changes_between_members_as_percent_of_their_mean_size": 287.5}}}, {"quantity": "the threshold at 0 K of dissociative attachment, with the electron on what remains, in eV", "methods_and_checks": ["A threshold is the least energy that an electron has to bring for the parts at rest, with no barrier or resonance calculated, and a negative one means that the step gives out energy. Single points in PySCF, in a triple-zeta basis with diffuse functions (quadruple zeta for CCSD(T)), on ωB97X-D3(BJ) structures, with a shared spin–orbit shift and, unless the value is vertical, zero-point energy. A member may never have been made. Each ion has the lowest form that any start reached. Other isomers weren't searched for, and may lie lower. Thresholds of attachment aren't checked against measurements."], "members": [{"member": "e⁻ + Se(OH) → Se⁻ + OH", "ωB97M-V": 0.83, "PBE0-D3(BJ)": 0.83, "r²SCAN-D4": 0.8, "B2GP-PLYP-D3(BJ)": 0.83, "CCSD(T)": 0.82}, {"member": "e⁻ + SeO(OH) → SeO⁻ + OH", "ωB97M-V": 1.14, "PBE0-D3(BJ)": 1.15, "r²SCAN-D4": 1.2, "B2GP-PLYP-D3(BJ)": 1.17, "CCSD(T)": 1.17}, {"member": "e⁻ + SeO2(OH) → SeO2⁻ + OH", "ωB97M-V": -0.9, "PBE0-D3(BJ)": -0.81, "r²SCAN-D4": -0.73, "B2GP-PLYP-D3(BJ)": -0.98, "CCSD(T)": -0.86}], "agreement": {"margin": 0.05, "all methods": {"on_each_member's_sign": {"agree": 3, "disagree": 0}, "on_each_pair's_order": {"agree": 3, "disagree": 0}}, "PBE0-D3(BJ) against ωB97M-V": {"on_each_member's_sign": {"agree": 3, "disagree": 0}, "on_each_pair's_order": {"agree": 3, "disagree": 0}, "mean_difference": 0.0333, "mean_absolute_difference_as_percent_of_the_mean_size": 3.5, "mean_absolute_difference_in_changes_between_members_as_percent_of_their_mean_size": 4.4}, "r²SCAN-D4 against ωB97M-V": {"on_each_member's_sign": {"agree": 3, "disagree": 0}, "on_each_pair's_order": {"agree": 3, "disagree": 0}, "mean_difference": 0.0667, "mean_absolute_difference_as_percent_of_the_mean_size": 9.1, "mean_absolute_difference_in_changes_between_members_as_percent_of_their_mean_size": 9.8}, "B2GP-PLYP-D3(BJ) against ωB97M-V": {"on_each_member's_sign": {"agree": 3, "disagree": 0}, "on_each_pair's_order": {"agree": 3, "disagree": 0}, "mean_difference": -0.0167, "mean_absolute_difference_as_percent_of_the_mean_size": 3.8, "mean_absolute_difference_in_changes_between_members_as_percent_of_their_mean_size": 5.4}, "CCSD(T) against ωB97M-V": {"on_each_member's_sign": {"agree": 3, "disagree": 0}, "on_each_pair's_order": {"agree": 3, "disagree": 0}, "mean_difference": 0.02, "mean_absolute_difference_as_percent_of_the_mean_size": 2.8, "mean_absolute_difference_in_changes_between_members_as_percent_of_their_mean_size": 2.5}}}]}